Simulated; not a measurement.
{"formula": "K2PbCr2O8", "space_group": "R-3m", "property": "quasiparticle band gap", "method": {"name": "G₀W₀ from r²SCAN with the DFT code's correction for the incomplete basis, without phonons or spin–orbit coupling, but for the values that name the coupling", "program": "The DFT code, with the basis correction from", "known_error": "In our tests on 28 compounds of Ti, V or Cr, G₀W₀ from r²SCAN with the basis correction and the self-energy's diagonal alone missed 9 measured band gaps by 0.3 eV on average (by 6% in the median) and by 0.9 at worst, and was too wide in 7 and too narrow in 2. It lay from 0.27 eV below to 2.61 eV above the 19 measured optical gaps, which excitons can lower, and differed from them by 32% in the median. Spin–orbit coupling was included in 24 of those tests."}, "notes": ["For the gap with spin–orbit coupling, each band edge is moved as the coupling moves it in r²SCAN.", "Excitons absorb light below this gap: by some tens of meV in a covalent semiconductor, by up to several tenths of an eV in an oxide, and by 1 to 4 eV where molecular ions or separate groups, such as NO₂⁻ or VO₄³⁻, hold them.", "Coordinates of k are in the reciprocal axes of the conventional cell."], "structure": {"cell": {"a": 5.693, "c": 20.885}, "sites": [["K", "6c", 0, 0, 0.1983], ["Pb", "3a", 0, 0, 0], ["Cr", "6c", 0, 0, 0.4006], ["O", "6c", 0, 0, 0.3231], ["O", "18h", 0.1584, 0.8416, 0.5739]], "relaxed_in": "r²SCAN", "starting_structure": "a calculated one from the Materials Cloud three-dimensional crystals database, as copied in the data set Massive Atomic Diversity"}, "values": {"band_gap_eV": 4.27, "gap_type": "indirect", "valence_top_at": "near k = (0.29, 0.29, 1.5)", "conduction_bottom_at": "Γ", "least_direct_gap_eV": 4.41, "least_direct_gap_at": "zone-boundary point k = (0, 0, 1.5)", "numerical_error_eV": 0.25, "quasiparticle_weight_at_valence_top": 0.74, "quasiparticle_weight_at_conduction_bottom": 0.74, "gap_between_the_same_states_in_r²SCAN_eV": 2.65, "gap_between_the_same_states_with_bare_exchange_eV": 13.0, "band_gap_with_spin_orbit_eV": 4.09, "conduction_bottom_with_spin_orbit_at": "zone-boundary point k = (0, 0, 1.5)", "least_direct_gap_with_spin_orbit_eV": 4.23}, "ground_state": {"method": "r²SCAN", "program": "dft", "energy_above_hull_meV_per_atom": 0, "band_gap_eV": 2.65, "band_gap_with_spin_orbit_eV": 2.48, "magnetic_order": "none"}, "notes_on_the_results": {"notes": ["On 32 k-points, with the screening and the empty bands cut off at 100 eV, G₀W₀'s gap is an unconverged 4.61 eV between the final edge states. Extrapolating the mesh, from 16 and 32 points, changes that by +0.01 eV. The DFT code's own correction for the incomplete basis, taken from two further runs on that finer mesh, one without it and one with it and with the program's own choice of bands and screening cutoff, changes it by −0.36 eV. An edge lies between the mesh's points, where the correction is interpolated. The numerical error is about ±0.25 eV, mostly from the basis. The basis's share of that error isn't measured for this crystal, but is taken as 40% of the correction, and at least 0.25 eV.", "The compact d levels of Cr converge very slowly with the basis in GW, so where they form a band edge, the gap rests on the DFT code's correction for that basis, and may be off by a few tenths of an eV. Its accuracy isn't established for Cr, where the error may be larger.", "As is usual, this G₀W₀ takes only the self-energy's diagonal, and linearises the quasiparticle equation. The weights Z are from the runs without the basis correction.", "The DFT code gives the quasiparticle levels and their correction for the basis, and our own scripts extrapolate them in k-points and interpolate them onto a denser mesh of k-points."]}, "run_times": {"this_property": ["G₀W₀@r²SCAN quasiparticle energies with their ground state, 2 runs (13 atoms, 498 bands, 100 eV screening cutoff): 15 s (16 k-points) and 29 s (32 k-points) on 4 vCPUs (AMD EPYC).", "r²SCAN single point with band energies, 2 runs (13 atoms, 4×4×4 k-mesh, bands at 2 k-points): 5 to 6 s each on 4 vCPUs (AMD EPYC).", "G₀W₀@r²SCAN quasiparticle energies without the basis correction, with their ground state (13 atoms, 32 k-points, 498 bands, 100 eV screening cutoff): 95 s on 4 vCPUs (Intel Xeon).", "G₀W₀@r²SCAN quasiparticle energies with the basis correction, with their ground state (13 atoms, 32 k-points, 332 bands, 100 eV screening cutoff): 95 s on 4 vCPUs (Intel Xeon).", "r²SCAN+SOC single point with band energies (13 atoms, 4×4×4 k-mesh, with a search for the band edges over many further k-points): 8 s on 16 vCPUs (AMD EPYC).", "Together these used 18 vCPU-minutes."]}}